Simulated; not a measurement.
{"formula": "In2SnS", "space_group": "I-42d", "property": "Seebeck coefficient against doping and temperature", "of": {"carriers": "electrons"}, "method": {"name": "Boltzmann equation at a constant relaxation time, on HSE06's bands with spin–orbit coupling, as our own script fitted them to its levels and r²SCAN's", "program": "The DFT code and BoltzTraP2 26.3.1", "known_error": "In our tests on five undoped semimetals at 300 K, it had the wrong sign in two, and missed the measured coefficients by 8 to 79 μV/K, while it gave another, Fe₂VAl, a false gap of about 1 eV. In later tests with the DFT code on ScAs and WSi₂, whose bands overlap by over 1 eV, it had the right signs, and missed their small coefficients by up to 7 μV/K. In our tests on 16 doped crystals with gaps under 1 eV in r²SCAN, it missed 66 measured coefficients by 20 μV/K in the median, and nine in ten by under 70."}, "notes": ["BoltzTraP2 interpolated the bands from 157 k-points that symmetry leaves distinct, and misses further points near the edges by about 9 meV.", "The undoped values hang on the gap, and the coefficient above all on the assumption that electrons and holes have the same relaxation time. At 300 K they hold only for a perfect crystal, since a real one's defects can outnumber so few carriers.", "Each mass is that of one parabolic band with as many electrons and the same conductivity or Seebeck coefficient. Those are of the electrons alone, and count the undoped crystal's own among them.", "The values without an axis are for grains of all orientations side by side.", "While one sign of carrier conducts, the coefficient depends on how the relaxation time changes with energy, and not on its length. The second set of values has scattering in proportion to the density of states, which in doped crystals missed measurements by more, nearly always falling short, and sometimes had the wrong sign.", "Doping only moves the Fermi level in the static crystal's bands, which is crude at 10²¹ per cm³. Phonon drag and polarons are left out, and whether the crystal can be so doped or so heated isn't calculated."], "caution": "Some of these results are doubtful; see the notes after them.", "values": {"net_doping_per_cm3": [1e+18, 1e+19, 1e+20, 1e+21], "seebeck_coefficient_microvolt_per_K": {"300 K": [-114, -39, null, null], "600 K": [-156, -77, null, null], "900 K": [-124, -106, null, null]}, "seebeck_coefficient_with_scattering_by_density_of_states_microvolt_per_K": {"300 K": [-61, -7, null, null], "600 K": [-100, -19, null, null], "900 K": [-76, -35, null, null]}, "seebeck_coefficient_by_axis_microvolt_per_K": {"a": {"300 K": [-117, -40, null, null], "600 K": [-158, -79, null, null], "900 K": [-126, -109, null, null]}, "c": {"300 K": [-110, -37, null, null], "600 K": [-153, -74, null, null], "900 K": [-122, -103, null, null]}}, "conductivity_over_relaxation_time_1e18_per_ohm_m_s": {"300 K": [0.55, 3.4, null, null], "600 K": [0.68, 3.3, null, null], "900 K": [1.6, 3.2, null, null]}, "conductivity_over_relaxation_time_by_axis_1e18_per_ohm_m_s": {"a": {"300 K": [0.47, 3.1, null, null], "600 K": [0.61, 3.0, null, null], "900 K": [1.5, 3.0, null, null]}, "c": {"300 K": [0.69, 4.0, null, null], "600 K": [0.84, 3.8, null, null], "900 K": [1.9, 3.8, null, null]}}, "undoped_seebeck_coefficient_microvolt_per_K": {"300 K": -328, "600 K": -162, "900 K": -123}, "undoped_seebeck_coefficient_with_scattering_by_density_of_states_microvolt_per_K": {"300 K": -321, "600 K": -131, "900 K": -82}, "undoped_seebeck_coefficient_by_axis_microvolt_per_K": {"a": {"300 K": -322, "600 K": -162, "900 K": -124}, "c": {"300 K": -337, "600 K": -162, "900 K": -121}}, "undoped_conductivity_over_relaxation_time_1e18_per_ohm_m_s": {"300 K": 0.019, "600 K": 0.46, "900 K": 1.5}, "undoped_conductivity_over_relaxation_time_by_axis_1e18_per_ohm_m_s": {"a": {"300 K": 0.016, "600 K": 0.41, "900 K": 1.4}, "c": {"300 K": 0.024, "600 K": 0.57, "900 K": 1.8}}, "undoped_carriers_of_each_sign_per_cm3": {"300 K": 2.8e+16, "600 K": 9.2e+17, "900 K": 4e+18}, "fermi_level_above_the_conduction_band_bottom_eV": {"300 K": [0.08, 0.29, null, null], "600 K": [0.07, 0.27, null, null], "900 K": [0.13, 0.26, null, null]}, "conductivity_mass_in_electron_masses": {"300 K": [0.052, 0.083, null, null], "600 K": [0.062, 0.086, null, null], "900 K": [0.08, 0.093, null, null]}, "seebeck_mass_in_electron_masses": {"300 K": [0.042, 0.061, null, null], "600 K": [0.048, 0.062, null, null], "900 K": [0.058, 0.066, null, null]}, "highest_power_factor_over_relaxation_time_1e10_W_per_m_K2_s": {"300 K": 0.72, "600 K": 2.0, "900 K": 3.8}, "doping_at_that_power_factor_per_cm3": {"300 K": 7e+17, "600 K": 4e+18, "900 K": 2e+19}, "seebeck_coefficient_at_that_power_factor_microvolt_per_K": {"300 K": -136, "600 K": -109, "900 K": -91}, "with_a_coefficient_of_at_least_100_microvolt_per_K": {"highest_power_factor_over_relaxation_time_1e10_W_per_m_K2_s": {"900 K": 3.7}, "doping_at_that_power_factor_per_cm3": {"900 K": 1e+19}, "seebeck_coefficient_at_that_power_factor_microvolt_per_K": {"900 K": -101}}, "gap_of_these_bands_eV": 0.25}, "structure": {"cell": {"a": 6.196, "c": 12.726}, "sites": [["In", "8d", 0.2672, 0.25, 0.125], ["Sn", "4a", 0, 0, 0], ["S", "4b", 0, 0, 0.5]], "relaxed_in": "r²SCAN+rVV10", "starting_structure": "a calculated one from the Alexandria database"}, "ground_state": {"method": "r²SCAN+rVV10", "program": "dft", "energy_above_hull_meV_per_atom": 80, "magnetic_order": "none"}, "notes_on_the_results": {"notes": ["The bands are r²SCAN's, corrected by a fit to HSE06's own levels at 66 k-points. Near the edges the fit misses a point that is left out of it by about 20 meV, on average.", "The bands have a gap of 0.25 eV, against next to no gap or overlap in r²SCAN with spin–orbit coupling. HSE06 was made self-consistent on a thin k-mesh, which can widen a narrow gap by about 0.05 eV.", "Within 0.3 eV of their bottom, the conduction bands have minima at Γ (one valley).", "If the real crystal has a gap, even HSE06 may leave it too narrow or closed, since the structure was relaxed without one, which can move the bonds that set it.", "The undoped crystal's own electrons and holes change the coefficient by 10 μV/K or more up to 10¹⁸ per cm³ at 600 K and up to 10¹⁸ at 900 K, and the second set's often at heavier doping and lower temperature too. Those values hang on the gap, and on giving electrons and holes the same relaxation time.", "A null Seebeck coefficient at one doping is where the Fermi level would lie over 0.5 eV beyond the gap, which wasn't calculated.", "The highest power factor is sought among the dopings of 10¹⁷ to 10²¹ per cm³ that give the coefficient the carriers' own sign, and leave the Fermi level within 0.5 eV of the gap. At 900 K its coefficient is under 100 μV/K in size, so the carriers' own conduction of heat would leave a poor thermoelectric.", "The remaining notes are on the crystal's structure and ground state.", "The ground state's bands, in r²SCAN+rVV10, touch or overlap only slightly, and that functional can close a real gap."]}, "run_times": {"this_property": ["r²SCAN single point, 2 runs (8 atoms): 3 s (36 k-points) and 13 s (392 k-points) on 4 vCPUs (AMD EPYC).", "r²SCAN single point with band energies, 2 runs (8 atoms, 200 k-points): 8 s (bands at 100 k-points) and 17 s (bands at 280 k-points) on 16 vCPUs (AMD EPYC).", "r²SCAN single point with band energies (8 atoms, 200 k-points, bands at 12 k-points): 19 s on 4 vCPUs (Intel Xeon Platinum 8488C).", "r²SCAN+SOC single point with band energies, 6 runs (8 atoms, 200 k-points): from 11 s (bands at 20 k-points) to 33 s (bands at 92 k-points) on 16 vCPUs (AMD EPYC), summing to 1.9 min.", "Gaussian-process model of a hybrid's correction to the bands, 4 runs: 1 to 2 s each on 4 vCPUs (AMD EPYC), summing to 7 s.", "HSE06+SOC single point with band energies, 3 runs (8 atoms, 16 k-points, light settings): from 1.9 min (bands at 19 k-points) to 2.5 min (bands at 23 k-points) on 16 vCPUs (AMD EPYC), summing to 6.4 min.", "BoltzTraP2, band interpolation and Boltzmann transport (8 atoms, 10 bands, 157 irreducible k-points): 8 s on 4 vCPUs (AMD EPYC).", "BoltzTraP2, band interpolation and search for valleys (8 atoms, 10 bands, 157 irreducible k-points): 6 s on 4 vCPUs (AMD EPYC).", "Together these used 2.4 vCPU-hours."]}}